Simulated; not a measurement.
{"formula": "Zr2WO4(PO4)2", "space_group": "Pbcn", "property": "point defect", "of": {"defect": "W vacancy"}, "method": {"name": "HSE06 supercell at one k-point, with the atoms held where r²SCAN left them after a search in PBEsol, and corrected for its size, with a higher spin's energy counted from its closed shell's by a second code", "program": "VASP 6.6.1, with our DFT code for the band gap and the permittivities, our DFT code for the energy of a higher spin against its closed shell, and pydefect 0.10.1 for the correction", "known_error": "This sort of defect wasn't checked systematically, but donors' levels deeper than 0.1 eV were 0.3 eV from measured ones on average, and anion vacancies' 0.5 eV. None of those checks against measurement had a state whose energy was counted from its closed shell's by a second code, as one is here."}, "notes": ["Charges from +2 to −6 were calculated, in a supercell of 68 atoms whose images lie 9.2 Å apart. There, at one mean-value k-point, away from Γ, VASP relaxed 69 defect structures with PBEsol, and then, with r²SCAN, the best at each charge that the defect held. A relaxation stops, often at its first step in the second functional, once it is predicted to gain under 4 meV more in the first or 8 meV in the second, and that gain is counted. One that runs out of steps may have up to 50 meV left. The size correction (after Kumagai and Oba) uses a static permittivity of 8.0 to 9.4 by axis.", "At a charge of −4 or above, the vacancy's holes can bond the anions around it in many ways. So further starting structures brought those anions together, or moved one towards the empty site. The most promising new structures, if any, were also relaxed in r²SCAN, and count where it finds them clearly lower. A still lower one isn't ruled out.", "Only the nearest neighbours are listed, so longer bonds may be left out.", "In such a compound of W, HSE06's gap may be too wide as well as too narrow, and the levels' depths err with it.", "The remaining notes are on the crystal's structure and ground state.", "In a wide-gap oxide of Ti, V, Nb, Ta, Mo or W, the gap in r²SCAN is typically 0 to 15% below the measured edge of absorption, by our tests."], "caution": "Some of these results are doubtful; see the notes after them.", "values": {"host_band_gap_eV": 5.28, "stable_charges": null, "transition_levels": [{"charges": "+2/+1", "above_valence_band_eV": 1.75, "below_conduction_band_eV": 3.52}, {"charges": "+1/0", "above_valence_band_eV": null, "below_conduction_band_eV": null}, {"charges": "0/-1", "above_valence_band_eV": null, "below_conduction_band_eV": null}, {"charges": "-1/-2", "above_valence_band_eV": 3.64, "below_conduction_band_eV": 1.64}, {"charges": "-2/-4", "above_valence_band_eV": 4.38, "below_conduction_band_eV": 0.9}]}, "structure": {"cell": {"a": 12.385, "b": 9.23, "c": 9.407}, "sites": [["Zr", "8d", 0.1307, 0.226, 0.0479], ["W", "4c", 0, 0.5384, 0.25], ["P", "8d", 0.1433, 0.1169, 0.3947], ["O", "8d", 0.0279, 0.1698, 0.4168], ["O", "8d", 0.0701, 0.3503, 0.8727], ["O", "8d", 0.0939, 0.4263, 0.1602], ["O", "8d", 0.1517, 0.0449, 0.9289], ["O", "8d", 0.1764, 0.1412, 0.239], ["O", "8d", 0.2192, 0.2008, 0.4935]], "relaxed_in": "r²SCAN", "starting_structure": "a calculated one from the Materials Project"}, "ground_state": {"method": "r²SCAN", "program": "our DFT code", "energy_above_hull_meV_per_atom": 5, "magnetic_order": "none"}, "notes_on_the_results": {"notes": ["VASP then ran HSE06 on nine of the defect's structures and on the perfect cell, with the atoms held. Those are the states that were stable in r²SCAN or might become so, and the hybrid hasn't tested any other charge. The valence-band top is the perfect cell's highest level, moved by r²SCAN's step from its k-point to the true top, and the gap of 5.3 eV is HSE06's by our DFT code. These values leave out spin–orbit coupling, which narrows the ground state's gap by 0.02 eV.", "The study in r²SCAN has these doubts. The closed shell at a charge of 0 came out unstable beside a stable open one, from whose structure it wasn't started. So a lower form or spin of it may have been missed, and its energy and levels aren't settled. That charge may be the lowest in mid-gap, so the energy there isn't settled. The hybrid ran only on its structures, so a level beside a charge of 0 isn't settled here either.", "A hybrid can put a charge's structures and spins in another order than r²SCAN does, and tends to favour bonds between anions. So any other one that r²SCAN had relaxed was to be repeated too, if by r²SCAN's differences of energy it would come within 0.2 eV of being stable in HSE06, or within 0.8 eV where it has more such bonds than r²SCAN's choice. That added one run, at a charge of +1, but that changes none of the stable states.", "As the Fermi level rises through the gap, the defect's charge seems to go from +2 to +1, then 0, then −1, then −2, then −4. (+2/+1) lies 1.75 eV above the valence-band top and 3.52 eV below the conduction-band bottom. (+1/0) isn't settled, and came out 2.60 eV above the valence-band top and 2.67 eV below the conduction-band bottom. (0/−1) isn't settled, and came out 2.78 eV above the valence-band top and 2.50 eV below the conduction-band bottom. (−1/−2) lies 3.64 eV above the valence-band top and 1.64 eV below the conduction-band bottom. (−2/−4) lies 4.38 eV above the valence-band top and 0.90 eV below the conduction-band bottom. It takes more than one electron at once, but there the charge −3 lies 0.02 eV higher, so near that a negative U isn't shown.", "At a charge of −4, one O atom nearby moves 1.8 Å, and then has 1 W at 1.96 Å, 1 Zr at 1.99 Å and 1 O at 2.38 Å, while 2 other O atoms move 1.0 to 1.2 Å, and two O have formed a bond of 1.40 Å. At a charge of −2, one O atom nearby moves 1.8 Å, into the empty site, and then has 2 O at 1.43 Å, while 2 other O atoms move 1.1 to 1.7 Å. At a charge of −1, with one unpaired electron and 80% of the atoms' spin on two O, one O atom nearby moves 2.2 Å, into the empty site, and then has 2 O at 1.35 Å, while one other O atom moves 1.7 Å. At a charge of 0, one O atom nearby moves 1.7 Å, into the empty site, and then has 2 O at 1.43 Å, while one other O atom moves 1.4 Å towards the site, and 4 atoms have between them formed 3 O–O bonds of 1.43 Å. At a charge of +1, with one unpaired electron and 99% of the atoms' spin on four O, one O atom nearby moves 2.1 Å, into the empty site, and then has 1 O at 1.28 Å, while one other O atom moves 1.7 Å, and 4 atoms have between them formed 2 O–O bonds of 1.28 Å.", "Where a closed shell's last filled and first empty orbitals lay close in energy and were at least partly localised, our DFT code relaxed it in r²SCAN both without spin and as a triplet. For the charge of +2, where they lay 0.30 eV apart, the triplet was then relaxed in VASP too, and there it lies 0.55 eV lower than the closed shell, and so takes its place. Our DFT code then ran HSE06 on both spins, each held at its own structure in r²SCAN. The higher spin's energy is VASP's for the closed shell plus our DFT code's difference, and its atoms' spins are our DFT code's, by Hirshfeld's partition. In HSE06 the triplet at +2 is 1.04 eV lower than the closed shell, and takes its place. No state with opposed spins and no net moment was sought.", "At a charge of +2, HSE06 leaves a force of 1.3 eV/Å, net of any in the perfect cell, on an atom, so that state might gain up to some tenths of an eV by relaxing."]}, "run_times": {"this_property": ["Our DFT code, HSE06 single point with band energies (68 atoms, 4 k-points, bands at 3 k-points): 6.5 min on 32 vCPUs (AMD EPYC).", "Our DFT code, r²SCAN single point with band energies (68 atoms, 24 k-points, bands at 4 k-points): 24 s on 16 vCPUs (AMD EPYC).", "Our DFT code, r²SCAN DFPT Γ-point phonons, permittivity and Born charges with their ground state (68 atoms, 8 k-points, further k-points of its own for the field's response): 4.9 min on 16 vCPUs (AMD EPYC).", "pydefect, finite-size charge corrections, 84 runs: 2 to 4 s each on 4 vCPUs, summing to 3.5 min.", "Our DFT code, r²SCAN relaxation of a supercell's atoms, to compare its spins, 2 runs (67 atoms, 1 k-point): 4.2 min (7 steps) and 14 min (spin-polarised, 6 steps) on 4 vCPUs (Intel Xeon).", "Our DFT code, HSE06 single point of a supercell, to compare its spins, 2 runs (67 atoms, 1 k-point): 2.3 min and 6.9 min (spin-polarised) on 4 vCPUs (Intel Xeon).", "Its runs, timed or not, include those on the perfect crystal, and the semilocal search for the defect's structures."]}}